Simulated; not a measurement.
{"formula": "TlCoTc2O8", "space_group": "C2/m", "property": "Bader charges", "method": {"name": "r²SCAN+U (U = 2.3 eV on Co), with Bader's analysis of the density", "program": "our DFT code", "known_error": "In our tests on over 100 crystals, our DFT code's and VASP's mean charges of an element differed by 0.01 e in the median, and by about 0.3 e at most, in perchlorates, where our DFT code's match a calculation with all the electrons."}, "notes": ["Sites are numbered by element in the order of the structure's list, and are given only where an element's atoms differ by 0.05 e or more.", "A Bader charge is not an oxidation state: in a salt it's usually smaller, and in an alloy it also counts how the atoms share the space.", "Our own script averages the atoms' charges, and gives any maximum of the density on a bond between two like atoms of a non-metal or metalloid to those atoms.", "Electrons between the atoms, as in an electride, count as an atom's unless the density has a maximum there.", "The values leave out spin–orbit coupling.", "The remaining notes are on the crystal's structure and ground state.", "r²SCAN+U can choose the wrong magnetic order, or give one to a crystal that really has none."], "caution": "The crystal's structure or ground state is in some doubt; see the notes after the results.", "values": {"mean_charges_e": {"Tl": 0.89, "Co": 1.48, "Tc": 2.5, "O": -0.92}, "charges_of_unlike_sites_e": {"O1": -0.91, "O2": -0.86, "O3": -0.95}, "mean_basin_volumes_Å3": {"Tl": 29.3, "Co": 9.0, "Tc": 11.8, "O": 16.8}}, "structure": {"cell": {"a": 8.94, "b": 5.759, "c": 7.934, "beta": 95.75}, "sites": [["Tl", "2a", 0, 0, 0], ["Co", "2c", 0, 0, 0.5], ["Tc", "4i", 0.3737, 0, 0.7124], ["O", "4i", 0.2205, 0, 0.5597], ["O", "4i", 0.3143, 0, 0.9116], ["O", "8j", 0.0187, 0.2509, 0.3128]], "relaxed_in": "r²SCAN+U (U = 2.3 eV on Co)", "starting_structure": "a calculated one from the Alexandria database"}, "ground_state": {"method": "r²SCAN+U", "program": "our DFT code", "energy_above_hull_meV_per_atom": 56, "magnetic_order": "ferromagnetic"}, "notes_on_the_results": {"notes": ["The basins leave out 3% of the cell, where the density is under 0.001 electrons per bohr³.", "The remaining notes are on the crystal's structure and ground state.", "The ground state's Fermi level lies about 0.2 eV above a gap of about 1.6 eV, with 1 electron between them for every 12 atoms.", "The crystal comes out as a metal with its U, which suits insulators: a U favours moments, and an order of charges or orbitals that would open a gap can be missed."]}, "run_times": {"this_property": ["Our DFT code, r²SCAN+U single point with Bader charges (12 atoms, 480 k-points, spin-polarised): 91 s on 16 vCPUs (Intel Xeon)."]}}